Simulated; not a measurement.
{"formula": "CaRhPt", "space_group": "Imma", "property": "orbital make-up of the electronic states", "method": {"name": "r²SCAN, with Löwdin's projections of the states", "program": "our DFT code", "known_error": "In our tests on 61 crystals, our DFT code and VASP agreed within 0.05 eV on a centre and 1 point on a share nine times in ten, but another choice of orbitals often changes a share by 10 to 60% of itself, and typically moves a centre by 0.1 eV, or by 0.3 for an early metal's d and 0.7 for a metal's p."}, "notes": ["Our DFT code projects the states on free atoms' orbitals, made orthogonal by Löwdin's method, and our own script averages over energy, so counts and shares are approximate.", "A shell's centre is the mean energy of the middle 80% of its filled states, over all its element's atoms, and its marks are the means around their 10% and 90% points. Its count includes its share of the bonds, so a formally empty shell has one too.", "Energies are from the Fermi level, and states are counted down to −12 eV. A shell may have gaps between its marks, so its centre is a mean and needn't be a level. Weight in a distant band can pull a mark far out, and the centre too.", "Densities of states are of both spins, and are converged to about 5%, except beside narrow peaks and in dips. Those at the Fermi level are averaged over about 0.1 eV, so beside a steep edge they take in its tail.", "The rest of the states lies in shells that aren't named, such as most elements' outer s, or in no orbital, as between the atoms. Most metals' empty p shells aren't projected on, so their neighbours' counts and shares take in part of that weight.", "The empty d shell of Ca is projected on for the shares, and not for the counts.", "The d shell of Ca is wide enough to take in part of the neighbours' states, so its weight at the Fermi level can be too high.", "These states are calculated without spin–orbit coupling, which would split Pt 5d."], "values": {"filled_shells": {"Rh 4d": {"electrons_per_atom": 8.5, "centre_eV": -2.12, "lower_mark_eV": -4.5, "upper_mark_eV": -0.6}, "Pt 5d": {"electrons_per_atom": 9.1, "centre_eV": -3.41, "lower_mark_eV": -5.0, "upper_mark_eV": -1.2}}, "states_at_the_fermi_level_per_eV_per_atom": 0.48, "mean_states_per_eV_per_atom_in_ranges_from_the_fermi_level": {"−1.5 to 0 eV": 1.12, "−0.3 to 0 eV": 0.61, "0 to 0.3 eV": 0.43, "0 to 1.5 eV": 0.47}, "shares_at_the_fermi_level_percent": {"Rh 4d": 58, "Pt 5d": 26, "Ca 3d": 6, "the rest": 10}, "states_at_the_fermi_level_per_eV_per_atom_of_its_element": {"Ca 3d": 0.092, "Rh 4d": 0.84, "Pt 5d": 0.38}}, "structure": {"cell": {"a": 5.317, "b": 5.362, "c": 7.598}, "sites": [["Ca", "4e", 0, 0.25, 0.6238], ["Rh", "4c", 0.25, 0.25, 0.25], ["Pt", "4a", 0, 0, 0]], "relaxed_in": "r²SCAN", "starting_structure": "a calculated one from the Alexandria database"}, "ground_state": {"method": "r²SCAN", "program": "our DFT code", "energy_above_hull_meV_per_atom": 0, "magnetic_order": "none"}, "notes_on_the_results": {"notes": ["Within 1.5 eV of the Fermi level the density of states, per eV and atom and averaged over about 0.1 eV, is highest (1.58) at −0.90 eV. Within 1.5 eV of the Fermi level it is lowest (0.31) at +1.30 eV."]}, "run_times": {"this_property": ["Our DFT code, r²SCAN single point with density of states, 2 runs (6 atoms, 10×10×10 k-mesh, 17×17×17 k-mesh for the density of states): 26 to 29 s each on 16 vCPUs (AMD EPYC).", "Of these, the runs added for the analysis of the shells (methods run: r²SCAN) used 6.9 vCPU-minutes.", "Of these, the runs added for the analysis of the Fermi level (methods run: r²SCAN) used 7.7 vCPU-minutes.", "A calculation may also rest on runs that weren't added for it."]}}